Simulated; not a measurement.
{"material": "amorphous Sc₂Ti₂O₇ on 4H-SiC", "family": "amorphous insulators on GaN and silicon carbide", "design": {"channel": "4H-SiC", "host": "Ti", "guest": "Sc", "share": 0.5, "nitrogen": 0}, "what": "band alignment of amorphous Sc₂Ti₂O₇ on 4H-SiC(0001)", "method": "The line-up is the mean of 10 stacks in r²SCAN, and the insulator's edges are the median of 6 vibrating cells in dielectric-dependent PBE0. All were quenched with the learned potential PET-MAD. The channel's edges are HSE06's, with spin–orbit coupling. The code is our DFT code, but for the channel's lattice and spin–orbit shift and the permittivity, which are VASP's. The interfaces are abrupt, with no interlayer. A stack has a gap if r²SCAN gives it over 0.3 eV at its one k-point. The others are averaged in, and the barriers are unsound if they are the majority. The optical permittivity is from r²SCAN in VASP.", "check_against_measurements": {"summary": "Barriers for holes were compared with 18 photoemission values from three groups, mostly of simple oxides on GaN. A change of insulator within one group's values was 0.63 eV off, against 1.03 eV for predicting no change, but among the metal oxides alone it was hardly better than predicting no change. Barriers for electrons failed the same check (1.6 eV off, no better than no change), and oxynitrides, the interface's own dipole and the other properties are unchecked.", "properties": {"barrier for holes": {"bar": "missed, with an error in a change of 0.63 eV, where 0.5 was allowed and predicting no change gives 1.03", "least_change_taken_as_resolved": "0.65 eV"}}, "failed": {"barrier for electrons": "an error in a change of 1.63 eV, against a bar of 0.50 and 1.60 for predicting no change"}}, "known_limit": "Against 12 measured cases on GaN and SiC, ten of this method's conduction edges were within about 0.8 eV, as often high as low. MgO's was about 3 eV too low, and that of an oxide of Al and Ti 1.5 eV too high. So a change in the barrier for electrons between insulators was no better than predicting none.", "caveats": ["By our own rule, a cell is partly crystallised if its cations' strongest Bragg peak is over half a perfect crystal's. Glassy ones have 0.15 to 0.4 of it, and some lie between.", "The hybrid's gaps of these glasses can miss those of real films by about 2 eV either way. Silica's is 9.9 eV against a measured 8.9 (Afanas'ev and Stesmans, 2000), and MgO's barriers on GaN are 2.3 eV for holes and 0.1 for electrons, against a measured 1.2 and 2.8 (Supardan and colleagues, 2019)."], "percent_of_stacks_with_a_gap": 100.0, "channel_gap_ev": 3.137, "values": {"electron_barrier_ev": -0.204, "hole_barrier_ev": 2.153, "insulator_gap_ev": 5.086, "density_g_cm3": 3.441, "optical_permittivity": 4.305}, "standard_errors_of_sampling": {"electron_barrier_ev": 0.134, "hole_barrier_ev": 0.095, "insulator_gap_ev": 0.106, "density_g_cm3": 0.066, "optical_permittivity": 0.08}, "partly_crystallised_but_counted_with_the_rest": {"stacks": "1 of 10", "cells_of_the_glass": "0 of 6"}, "definitions": "The barrier for holes is the channel's valence edge less the insulator's, and that for electrons is the insulator's conduction edge less the channel's. By our own rule, the glass's valence edge passes over one filled level for every 20 anions, which in oxides usually puts it 0.2 to 0.7 eV under the highest, and with nitrogen can put it further. Its conduction edge passes over up to as many empty levels that are spread over fewer than ten atoms.", "run_times": ["r²SCAN and HSE06 on the channel's crystal in our DFT code (8 atoms): 8 s on 16 vCPUs (Intel Xeon).", "melt, quench and vibrations of the glass with PET-MAD, 6 runs (110 atoms): 2,311 to 3,301 s each on 4 vCPUs (AMD EPYC).", "r²SCAN relaxation of the glass in our DFT code, 6 runs (110 atoms): 186 to 826 s each on 16 vCPUs (AMD EPYC, Intel Xeon).", "levels of the glass in our DFT code, once with HSE06 and twice with dielectric-dependent PBE0, 6 runs (110 atoms): 238 to 871 s each on 16 vCPUs (AMD EPYC, Intel Xeon).", "melt and quench of the insulator on the channel with PET-MAD, 10 runs (279 atoms): 849 to 1,661 s each on 16 vCPUs (AMD EPYC, Intel Xeon).", "r²SCAN relaxation of the stack in our DFT code, 10 runs (375 atoms): 186 to 400 s each on 16 vCPUs (AMD EPYC, Intel Xeon)."]}